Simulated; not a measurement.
{"formula": "Ag2SbO4", "space_group": "P4_122", "property": "band gap and magnetic moments under pressure", "method": {"name": "r²SCAN, from cells of slightly less and more volume with the shape and atoms relaxed, at 0 K", "program": "dft", "known_error": "In our tests of r²SCAN on nine mostly stiff crystals without moments, the gap's dE/d ln V was on average 1.0 eV from the measured one and its dE/dP 7 meV per GPa, though a soft crystal's error per GPa can be many times that, and those tests say nothing of a magnet's slopes."}, "notes": ["The slopes leave out spin–orbit coupling, which can change them.", "The remaining notes are on the crystal's structure and ground state.", "r²SCAN can choose the wrong magnetic order, or give one to a crystal that really has none."], "caution": "Some of these results are doubtful; see the notes after them.", "values": {"gap_slope_with_pressure_meV_per_GPa": -1.5, "gap_slope_with_log_volume_eV": 0.16, "least_direct_gap_slope_with_log_volume_eV": -0.17, "log_moment_slope_with_log_volume": 0.16, "hydrostatic_bulk_modulus_GPa": 110}, "structure": {"cell": {"a": 6.739, "c": 8.661}, "sites": [["Ag", "4a", 0, 0.2683, 0], ["Ag", "4c", 0.2158, 0.2158, 0.375], ["Sb", "4b", 0.5, 0.2676, 0], ["O", "8d", 0.066, 0.2869, 0.7539], ["O", "8d", 0.2907, 0.487, 0.9798]], "relaxed_in": "r²SCAN", "starting_structure": "a calculated one from the Alexandria database"}, "ground_state": {"method": "r²SCAN", "program": "dft", "energy_above_hull_meV_per_atom": 78, "band_gap_eV": 0.22, "band_gap_with_spin_orbit_eV": 0.21, "magnetic_order": "antiferromagnetic"}, "notes_on_the_results": {"notes": ["With 1% less and more volume (steps of 0.01 in ln V), and the shape and atoms relaxed, in the same magnetic order, the pressure changes by +1.13 and −1.07 GPa, which is a bulk modulus of 110 GPa. Each 1% of volume changes a by 0.26% and c by 0.48%.", "The r²SCAN gap changes by −1 meV when squeezed and by +2 meV when stretched, so dE/d ln V is 0.16 eV and dE/dP is −1.5 meV per GPa.", "The least direct gap changes by +2 meV when squeezed and by −1 meV when stretched, so its dE/d ln V is −0.17 eV and its dE/dP is 1.6 meV per GPa.", "The integral of the spin density's size, which is 0.15 μB per atom, changes by −0.15% when squeezed and by +0.16% when stretched, so d ln m/d ln V is 0.16.", "Its elastic constants didn't settle whether the structure is mechanically stable, and these results are for it with its symmetry kept.", "A slope of under 1 eV in the volume is within the method's error, so even its sign is unsure.", "The remaining notes are on the crystal's structure and ground state.", "The ground state's band edges weren't searched for again with spin–orbit coupling, so its gap with that may be too wide.", "Without a U, the gap in r²SCAN of a compound with moments on an open d shell can be several times too narrow."]}, "run_times": {"this_property": ["r²SCAN relaxation in a fixed cell, 5 runs (56 atoms, 54 k-points, spin-polarised): from 65 s (2 steps) to 3.1 min (5 steps) on 16 vCPUs, summing to 9.7 min.", "r²SCAN single point with band energies, 3 runs (56 atoms, 54 k-points, spin-polarised): from 2.0 min (bands at 36 k-points) to 4.3 min (bands at 43 k-points) on 16 vCPUs, summing to 10 min.", "Together these used 5.3 vCPU-hours."]}}